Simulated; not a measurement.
{"formula": "CsTh2(PO4)3", "space_group": "C2/c", "property": "band gap under pressure", "method": {"name": "r²SCAN, from cells of slightly less and more volume with the shape and atoms relaxed, at 0 K", "program": "dft", "known_error": "In our tests of r²SCAN on nine mostly stiff crystals without moments, the gap's dE/d ln V was on average 1.0 eV from the measured one and its dE/dP 7 meV per GPa, though a soft crystal's error per GPa can be many times that."}, "notes": ["The slopes leave out spin–orbit coupling, which can change them.", "The remaining notes are on the crystal's structure and ground state.", "The gap in r²SCAN is typically 20 to 30% too narrow, by our tests."], "structure": {"cell": {"a": 17.996, "b": 6.992, "c": 8.189, "beta": 103.22}, "sites": [["Cs", "4e", 0, 0.0879, 0.25], ["Th", "8f", 0.155, 0.4065, 0.0318], ["P", "4e", 0, 0.5889, 0.25], ["P", "8f", 0.1929, 0.0918, 0.6791], ["O", "8f", 0.0275, 0.2937, 0.9108], ["O", "8f", 0.0718, 0.4694, 0.2428], ["O", "8f", 0.1473, 0.0931, 0.1445], ["O", "8f", 0.156, 0.2563, 0.5681], ["O", "8f", 0.2044, 0.1521, 0.8671], ["O", "8f", 0.2229, 0.4466, 0.3304]], "relaxed_in": "r²SCAN", "starting_structure": "a calculated one from the Materials Project"}, "values": {"gap_slope_with_pressure_meV_per_GPa": 41.9, "gap_slope_with_log_volume_eV": -4.05, "least_direct_gap_slope_with_log_volume_eV": -4.22, "hydrostatic_bulk_modulus_GPa": 96.6}, "ground_state": {"method": "r²SCAN", "program": "dft", "energy_above_hull_meV_per_atom": 0, "band_gap_eV": 5.24, "band_gap_with_spin_orbit_eV": 5.23, "magnetic_order": "none"}, "notes_on_the_results": {"notes": ["With 2% less and more volume (steps of 0.02 in ln V), and the shape and atoms relaxed, the pressure changes by +2.03 and −1.83 GPa, which is a bulk modulus of 96.6 GPa. Each 1% of volume changes a by 0.35%, b by 0.21% and c by 0.45%, and the angles too.", "The r²SCAN gap changes by +80 meV when squeezed and by −82 meV when stretched, so dE/d ln V is −4.05 eV and dE/dP is 41.9 meV per GPa.", "The least direct gap changes by +84 meV when squeezed and by −85 meV when stretched, so its dE/d ln V is −4.22 eV and its dE/dP is 43.6 meV per GPa."]}, "run_times": {"this_property": ["r²SCAN relaxation in a fixed cell, 7 runs (36 atoms, 100 k-points): from 31 s (4 steps) to 63 s (6 steps) on 16 vCPUs (AMD EPYC), summing to 5.6 min.", "r²SCAN single point with band energies, 3 runs (36 atoms, 30 k-points): from 17 s (bands at 34 k-points) to 20 s (bands at 33 k-points) on 16 vCPUs (AMD EPYC), summing to 55 s.", "Together these used 1.7 vCPU-hours."]}}